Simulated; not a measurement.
{"material": "amorphous Ca₀.₇Nb₀.₃O₁.₄₅ on InGaP₂", "family": "amorphous insulators on silicon, germanium and other cubic channels", "design": {"channel": "InGaP2", "host": "Ca", "guest": "Nb", "share": 0.3, "nitrogen": 0}, "what": "one periodic stack of amorphous Ca₀.₇Nb₀.₃O₁.₄₅ and InGaP₂(001), with two interfaces", "formula": "Ca38Ga24In24Nb16O90P40", "method": "A stack is periodic, with two abrupt interfaces on InGaP₂(001), and has no native oxide, interlayer, hydrogen or fixed charge. Both of the channel's faces end in Ga and In. The insulator has just enough extra anions to take the electrons of the faces' cut bonds. The channel is an unstrained, ordered cell of eight atoms, and not a random alloy. The insulator was melted and quenched between the faces by the learned potential PET-MAD, with every mass set to 25 u, under restraints that keep the channel whole, its back bonds free of anions, the anions apart and the film unpolarised. Then r²SCAN relaxed it for up to about eight steps at one k-point, with the channel's inner planes held, and lined up the two sides by the potentials at their atoms. The insulator's edges are medians over 6 cells of the glass alone, which PET-MAD quenched and r²SCAN relaxed. They are from PBE0 with 1/ε∞ of exact exchange, in one snapshot of PET-MAD's zero-point and 300 K vibrations. The channel's edges are HSE06's at r²SCAN's lattice, with the valence edge raised as spin–orbit coupling raises r²SCAN's. The code is our DFT code, but for the channel's lattice and spin–orbit shift and the glass's ε∞, which are VASP's.", "check_against_measurements": {"summary": "This method failed its check, against internal photoemission from one group on 12 channels and photoemission from seven groups on silicon. Between channels, a change in the insulator's conduction edge over the channel's valence edge was 0.68 eV off (root mean square), where 0.5 was allowed and predicting no change gives 0.70. A change of insulator was 0.69 eV off for electrons, against 0.64, and 0.87 for holes, against 0.92. Without silica, both were about twice as far off as predicting no change. Against internal photoemission, the conduction edges of insulators other than silica lay 0.5 eV too low on silicon, on average, and 0.5 eV too high on germanium. Barriers for holes were 0.7 eV too high on average, and Al₂O₃'s and HfO₂'s on silicon 0.9 to 2.3 eV too high. Nine of the alloy channels weren't compared, SiGe among them. The channel's gap, which the barrier for electrons subtracts, is unchecked, as are the density, the permittivity and the bonds.", "properties": {}}, "caveats": ["The potential feels no long-range field, and it sets where the ions near the interface end up, and so the interface's dipole. Melting eight pairs again in r²SCAN moved their mean barriers by up to 0.7 eV, and the standard errors leave that out.", "A stack has a gap if r²SCAN gives it over 0.3 eV at its one k-point. The others are averaged in, and the mean is unsound if they are the majority.", "By our own rule, a cell is partly crystallised if its cations' strongest Bragg peak is over half a perfect crystal's. Glassy ones have 0.15 to 0.4 of it, and some lie between.", "The hybrid's gaps of these glasses can miss those of real films by about 2 eV either way. Silica's is 9.9 eV against a measured 8.9 (Afanas'ev and Stesmans, 2000)."], "this_stack": {"electron_barrier_ev": 1.321, "hole_barrier_ev": 2.842, "r2scan_gap_at_one_k_point_ev": 2.138}, "mean_of_all_stacks": {"electron_barrier_ev": 1.477, "hole_barrier_ev": 2.686, "percent_with_a_gap": 100.0}, "partly_crystallised": false, "strongest_bragg_peak_of_the_cations": 0.183, "mean_atom_of_the_channel_faces": {"bonds_to_insulator_anions": 2.125, "bonds_to_insulator_cations": 0.125, "bonds_along_the_face": 0.0, "share_with_under_four_bonds": 0.0}, "largest_force_left_ev_angstrom": 0.07, "quench_ps": 13.8, "structure_from_learned_potential": {"lattice_angstrom": [[11.355, 0.0, 0.0], [0.0, 11.355, 0.0], [0.0, 0.0, 35.833]], "sites_fractional": [["Ga", 0.9583, 0.9768, 0.3953], ["In", 0.2879, 0.2876, 0.3987], ["Ga", 0.0385, 0.5114, 0.3908], ["In", 0.2492, 0.7683, 0.4047], ["Ga", 0.4953, 0.9941, 0.3973], ["In", 0.7026, 0.2161, 0.4016], ["Ga", 0.5123, 0.5096, 0.3958], ["In", 0.7371, 0.7371, 0.391], ["P", 0.1301, 0.3686, 0.3546], ["P", 0.3874, 0.1295, 0.3587], ["P", 0.1064, 0.874, 0.3591], ["P", 0.3856, 0.639, 0.3608], ["P", 0.6115, 0.3665, 0.3573], ["P", 0.8739, 0.1314, 0.3602], ["P", 0.6079, 0.8729, 0.3553], ["P", 0.8897, 0.6178, 0.3565], ["Ga", 0.9995, 0.2477, 0.3176], ["In", 0.2467, 0.0011, 0.3196], ["Ga", 0.0016, 0.7495, 0.3174], ["In", 0.2592, 0.5094, 0.3178], ["Ga", 0.4981, 0.2482, 0.3165], ["In", 0.7491, 0.9999, 0.3175], ["Ga", 0.4962, 0.7488, 0.3168], ["In", 0.7483, 0.4936, 0.3178], ["P", 0.1144, 0.125, 0.2773], ["P", 0.3856, 0.375, 0.2773], ["P", 0.1144, 0.625, 0.2773], ["P", 0.3856, 0.875, 0.2773], ["P", 0.6144, 0.125, 0.2773], ["P", 0.8856, 0.375, 0.2773], ["P", 0.6144, 0.625, 0.2773], ["P", 0.8856, 0.875, 0.2773], ["Ga", 0.0, 0.0, 0.2377], ["In", 0.25, 0.25, 0.2377], ["Ga", 0.0, 0.5, 0.2377], ["In", 0.25, 0.75, 0.2377], ["Ga", 0.5, 0.0, 0.2377], ["In", 0.75, 0.25, 0.2377], ["Ga", 0.5, 0.5, 0.2377], ["In", 0.75, 0.75, 0.2377], ["P", 0.1144, 0.375, 0.198], ["P", 0.3856, 0.125, 0.198], ["P", 0.1144, 0.875, 0.198], ["P", 0.3856, 0.625, 0.198], ["P", 0.6144, 0.375, 0.198], ["P", 0.8856, 0.125, 0.198], ["P", 0.6144, 0.875, 0.198], ["P", 0.8856, 0.625, 0.198], ["Ga", 0.0, 0.25, 0.1584], ["In", 0.25, 0.0, 0.1584], ["Ga", 0.0, 0.75, 0.1584], ["In", 0.25, 0.5, 0.1584], ["Ga", 0.5, 0.25, 0.1584], ["In", 0.75, 0.0, 0.1584], ["Ga", 0.5, 0.75, 0.1584], ["In", 0.75, 0.5, 0.1584], ["P", 0.1144, 0.125, 0.1188], ["P", 0.3856, 0.375, 0.1188], ["P", 0.1144, 0.625, 0.1188], ["P", 0.3856, 0.875, 0.1188], ["P", 0.6144, 0.125, 0.1188], ["P", 0.8856, 0.375, 0.1188], ["P", 0.6144, 0.625, 0.1188], ["P", 0.8856, 0.875, 0.1188], ["Ga", 0.9977, 0.9994, 0.0797], ["In", 0.2498, 0.2501, 0.0781], ["Ga", 0.007, 0.4957, 0.0803], ["In", 0.252, 0.7457, 0.078], ["Ga", 0.5022, 0.9976, 0.0808], ["In", 0.7452, 0.2531, 0.079], ["Ga", 0.5029, 0.5015, 0.0781], ["In", 0.7553, 0.7463, 0.0782], ["P", 0.1246, 0.3861, 0.0376], ["P", 0.3861, 0.117, 0.0421], ["P", 0.1107, 0.875, 0.0398], ["P", 0.3912, 0.6226, 0.0366], ["P", 0.6181, 0.3824, 0.0364], ["P", 0.8701, 0.1137, 0.0404], ["P", 0.6215, 0.8812, 0.0407], ["P", 0.8915, 0.6105, 0.0408], ["Ga", 0.9879, 0.2538, 0.0121], ["In", 0.278, 0.965, 0.0039], ["Ga", 0.0091, 0.7317, 0.003], ["In", 0.2804, 0.4942, 0.9899], ["Ga", 0.4923, 0.2513, 0.0024], ["In", 0.7018, 0.0362, 0.9953], ["Ga", 0.5016, 0.7655, 0.0019], ["In", 0.7809, 0.4744, 0.9959], ["Ca", 0.2608, 0.8116, 0.8322], ["O", 0.3011, 0.4642, 0.6824], ["O", 0.5371, 0.5204, 0.5873], ["Nb", 0.4031, 0.8137, 0.6988], ["O", 0.8437, 0.8704, 0.419], ["O", 0.7726, 0.7533, 0.8967], ["O", 0.5534, 0.4124, 0.905], ["Nb", 0.9842, 0.1844, 0.6945], ["Ca", 0.7466, 0.1268, 0.6043], ["Nb", 0.4612, 0.2959, 0.8833], ["O", 0.5924, 0.0475, 0.7922], ["Nb", 0.1999, 0.4866, 0.7887], ["O", 0.2229, 0.9746, 0.6209], ["Ca", 0.4798, 0.998, 0.6218], ["O", 0.6714, 0.2239, 0.7269], ["O", 0.678, 0.6467, 0.7872], ["O", 0.5937, 0.7092, 0.9615], ["Ca", 0.4752, 0.6346, 0.7926], ["Ca", 0.6581, 0.8377, 0.7622], ["Ca", 0.2702, 0.7846, 0.6067], ["Nb", 0.2771, 0.5487, 0.5486], ["O", 0.0475, 0.1731, 0.9718], ["O", 0.394, 0.1768, 0.9119], ["O", 0.3182, 0.3938, 0.5371], ["Ca", 0.4336, 0.2003, 0.7959], ["Ca", 0.0197, 0.9588, 0.6209], ["O", 0.8782, 0.8383, 0.7534], ["O", 0.0338, 0.7556, 0.599], ["O", 0.6328, 0.9722, 0.5839], ["O", 0.5875, 0.1558, 0.9749], ["O", 0.7151, 0.339, 0.5864], ["Ca", 0.2264, 0.0247, 0.4612], ["Ca", 0.282, 0.0379, 0.5608], ["Ca", 0.0942, 0.5549, 0.4707], ["Nb", 0.6983, 0.498, 0.6011], ["Nb", 0.752, 0.7617, 0.9477], ["O", 0.3065, 0.3696, 0.7737], ["O", 0.8653, 0.5527, 0.6254], ["O", 0.9199, 0.1236, 0.7371], ["Nb", 0.9463, 0.6899, 0.6383], ["O", 0.401, 0.8604, 0.9768], ["O", 0.2274, 0.2268, 0.4497], ["O", 0.8706, 0.3717, 0.903], ["Ca", 0.7483, 0.3264, 0.6777], ["Ca", 0.9019, 0.576, 0.8984], ["O", 0.6474, 0.4822, 0.6512], ["Ca", 0.9942, 0.232, 0.4446], ["Ca", 0.7211, 0.3612, 0.8605], ["Ca", 0.4994, 0.3255, 0.5636], ["O", 0.2475, 0.8342, 0.7125], ["O", 0.0468, 0.6556, 0.6777], ["O", 0.643, 0.5917, 0.4172], ["O", 0.0303, 0.0252, 0.4388], ["Ca", 0.9985, 0.812, 0.4571], ["O", 0.9188, 0.637, 0.4801], ["Ca", 0.4739, 0.6055, 0.9112], ["Ca", 0.394, 0.3236, 0.4798], ["O", 0.8881, 0.3342, 0.9776], ["Ca", 0.765, 0.9636, 0.8805], ["O", 0.6941, 0.8517, 0.8264], ["O", 0.3731, 0.0391, 0.8309], ["O", 0.3474, 0.3723, 0.8557], ["O", 0.9407, 0.3476, 0.6957], ["O", 0.7928, 0.5407, 0.8489], ["O", 0.5785, 0.8531, 0.5101], ["Nb", 0.1805, 0.7071, 0.9215], ["Ca", 0.4323, 0.5384, 0.6444], ["Nb", 0.5156, 0.9598, 0.8296], ["O", 0.4493, 0.8195, 0.8105], ["O", 0.5626, 0.9662, 0.8795], ["O", 0.0929, 0.4405, 0.8238], ["O", 0.6147, 0.0694, 0.4246], ["O", 0.1011, 0.2867, 0.9104], ["Ca", 0.7807, 0.153, 0.7825], ["O", 0.8029, 0.5952, 0.9536], ["Ca", 0.5516, 0.7145, 0.5568], ["O", 0.559, 0.3375, 0.5082], ["O", 0.1527, 0.2202, 0.6944], ["O", 0.4584, 0.1258, 0.5715], ["Ca", 0.7147, 0.9449, 0.4696], ["O", 0.1245, 0.5826, 0.533], ["Ca", 0.8535, 0.9546, 0.7005], ["O", 0.1328, 0.6761, 0.9741], ["O", 0.4155, 0.8739, 0.573], ["O", 0.8933, 0.8957, 0.5073], ["Ca", 0.1055, 0.465, 0.688], ["Ca", 0.2265, 0.0291, 0.6823], ["Ca", 0.9168, 0.6826, 0.5398], ["O", 0.8569, 0.1549, 0.6584], ["O", 0.8988, 0.7287, 0.8295], ["O", 0.8957, 0.1083, 0.9141], ["O", 0.9008, 0.8098, 0.9724], ["O", 0.4089, 0.4123, 0.423], ["O", 0.097, 0.8415, 0.7944], ["O", 0.8867, 0.0005, 0.8249], ["Ca", 0.7278, 0.2578, 0.5032], ["Ca", 0.2384, 0.2085, 0.9499], ["O", 0.098, 0.5389, 0.7508], ["Nb", 0.7082, 0.683, 0.8367], ["O", 0.6623, 0.9722, 0.7164], ["O", 0.4363, 0.9693, 0.6848], ["O", 0.5604, 0.2393, 0.8461], ["O", 0.319, 0.7624, 0.8956], ["Ca", 0.1856, 0.4367, 0.8825], ["O", 0.287, 0.5836, 0.5989], ["O", 0.9189, 0.0533, 0.5757], ["O", 0.3651, 0.33, 0.9822], ["O", 0.9921, 0.4308, 0.4335], ["O", 0.5612, 0.6397, 0.8545], ["O", 0.2792, 0.6198, 0.8053], ["O", 0.126, 0.6264, 0.4138], ["O", 0.3873, 0.9098, 0.4248], ["O", 0.0952, 0.6056, 0.8914], ["O", 0.391, 0.0106, 0.5078], ["O", 0.7846, 0.2988, 0.4453], ["Ca", 0.4049, 0.9699, 0.9212], ["O", 0.1224, 0.0205, 0.5228], ["O", 0.0878, 0.8341, 0.9119], ["O", 0.0344, 0.0147, 0.6801], ["O", 0.8665, 0.8227, 0.6526], ["O", 0.2914, 0.5449, 0.9341], ["O", 0.7198, 0.9283, 0.9478], ["O", 0.2274, 0.015, 0.9515], ["O", 0.4946, 0.7428, 0.7351], ["Ca", 0.3195, 0.3075, 0.714], ["Nb", 0.9608, 0.0364, 0.5256], ["Ca", 0.3899, 0.8195, 0.4858], ["O", 0.4324, 0.1574, 0.7317], ["O", 0.2015, 0.8085, 0.4607], ["Ca", 0.8075, 0.5013, 0.4457], ["Ca", 0.0861, 0.7439, 0.7353], ["Nb", 0.9352, 0.862, 0.8028], ["Nb", 0.5405, 0.9984, 0.5389], ["Nb", 0.9507, 0.2552, 0.9285], ["O", 0.74, 0.6251, 0.5672], ["O", 0.3796, 0.651, 0.5243], ["O", 0.5883, 0.1495, 0.6565], ["O", 0.6629, 0.0774, 0.5144], ["Ca", 0.9026, 0.4759, 0.7989], ["O", 0.8101, 0.3192, 0.808], ["Ca", 0.0268, 0.9796, 0.9487], ["O", 0.4094, 0.7372, 0.6534], ["O", 0.9191, 0.1741, 0.502], ["Nb", 0.5744, 0.1097, 0.7072]]}, "structure_after_r2scan": {"lattice_angstrom": [[11.355, 0.0, 0.0], [0.0, 11.355, 0.0], [0.0, 0.0, 35.833]], "sites_fractional": [["Ga", 0.9571, 0.9788, 0.3946], ["In", 0.2855, 0.2903, 0.3974], ["Ga", 0.0369, 0.5146, 0.3902], ["In", 0.2475, 0.7707, 0.4039], ["Ga", 0.4965, 0.9958, 0.3965], ["In", 0.7035, 0.2173, 0.4015], ["Ga", 0.5117, 0.5109, 0.3947], ["In", 0.7366, 0.7385, 0.3905], ["P", 0.1279, 0.371, 0.354], ["P", 0.3876, 0.1318, 0.3583], ["P", 0.1049, 0.8754, 0.3584], ["P", 0.3849, 0.6413, 0.3605], ["P", 0.6114, 0.3672, 0.3571], ["P", 0.874, 0.1342, 0.3596], ["P", 0.6072, 0.8731, 0.3547], ["P", 0.8891, 0.6204, 0.356], ["Ga", 0.9997, 0.2486, 0.3172], ["In", 0.2473, 0.0016, 0.3195], ["Ga", 0.0016, 0.7502, 0.3168], ["In", 0.2595, 0.5099, 0.3176], ["Ga", 0.4986, 0.2489, 0.3163], ["In", 0.7497, 0.0005, 0.3176], ["Ga", 0.4963, 0.7487, 0.3163], ["In", 0.7486, 0.4941, 0.3178], ["P", 0.1144, 0.125, 0.2773], ["P", 0.3856, 0.375, 0.2773], ["P", 0.1144, 0.625, 0.2773], ["P", 0.3856, 0.875, 0.2773], ["P", 0.6144, 0.125, 0.2773], ["P", 0.8856, 0.375, 0.2773], ["P", 0.6144, 0.625, 0.2773], ["P", 0.8856, 0.875, 0.2773], ["Ga", 0.0, 0.0, 0.2377], ["In", 0.25, 0.25, 0.2377], ["Ga", 0.0, 0.5, 0.2377], ["In", 0.25, 0.75, 0.2377], ["Ga", 0.5, 0.0, 0.2377], ["In", 0.75, 0.25, 0.2377], ["Ga", 0.5, 0.5, 0.2377], ["In", 0.75, 0.75, 0.2377], ["P", 0.1144, 0.375, 0.198], ["P", 0.3856, 0.125, 0.198], ["P", 0.1144, 0.875, 0.198], ["P", 0.3856, 0.625, 0.198], ["P", 0.6144, 0.375, 0.198], ["P", 0.8856, 0.125, 0.198], ["P", 0.6144, 0.875, 0.198], ["P", 0.8856, 0.625, 0.198], ["Ga", 0.0, 0.25, 0.1584], ["In", 0.25, 0.0, 0.1584], ["Ga", 0.0, 0.75, 0.1584], ["In", 0.25, 0.5, 0.1584], ["Ga", 0.5, 0.25, 0.1584], ["In", 0.75, 0.0, 0.1584], ["Ga", 0.5, 0.75, 0.1584], ["In", 0.75, 0.5, 0.1584], ["P", 0.1144, 0.125, 0.1188], ["P", 0.3856, 0.375, 0.1188], ["P", 0.1144, 0.625, 0.1188], ["P", 0.3856, 0.875, 0.1188], ["P", 0.6144, 0.125, 0.1188], ["P", 0.8856, 0.375, 0.1188], ["P", 0.6144, 0.625, 0.1188], ["P", 0.8856, 0.875, 0.1188], ["Ga", 0.997, 0.9995, 0.0795], ["In", 0.2493, 0.2509, 0.0779], ["Ga", 0.0065, 0.4961, 0.0803], ["In", 0.2515, 0.7464, 0.0778], ["Ga", 0.4999, 0.9999, 0.0802], ["In", 0.7442, 0.254, 0.0788], ["Ga", 0.5014, 0.5027, 0.0779], ["In", 0.7534, 0.7483, 0.0781], ["P", 0.1248, 0.388, 0.0369], ["P", 0.3849, 0.1193, 0.0405], ["P", 0.1098, 0.8739, 0.0391], ["P", 0.3899, 0.6241, 0.0358], ["P", 0.6156, 0.3834, 0.0363], ["P", 0.8693, 0.1141, 0.0401], ["P", 0.6201, 0.8846, 0.0399], ["P", 0.8904, 0.6117, 0.041], ["Ga", 0.9869, 0.2559, 0.0121], ["In", 0.2755, 0.9657, 0.0024], ["Ga", 0.0095, 0.729, 0.0023], ["In", 0.2751, 0.4989, 0.9884], ["Ga", 0.4906, 0.2553, 0.0006], ["In", 0.7004, 0.0407, 0.9945], ["Ga", 0.499, 0.7691, 0.0015], ["In", 0.7793, 0.476, 0.9966], ["Ca", 0.2688, 0.8229, 0.8293], ["O", 0.3019, 0.4607, 0.6767], ["O", 0.5394, 0.5163, 0.5851], ["Nb", 0.4089, 0.8096, 0.6984], ["O", 0.843, 0.8722, 0.4181], ["O", 0.7738, 0.7568, 0.8964], ["O", 0.5409, 0.4144, 0.9019], ["Nb", 0.9903, 0.1862, 0.6939], ["Ca", 0.7511, 0.1209, 0.6021], ["Nb", 0.4575, 0.2874, 0.8828], ["O", 0.5901, 0.0536, 0.7911], ["Nb", 0.2031, 0.4946, 0.786], ["O", 0.2331, 0.9835, 0.6221], ["Ca", 0.4779, 0.9977, 0.6214], ["O", 0.6693, 0.227, 0.7266], ["O", 0.6848, 0.6487, 0.7888], ["O", 0.5923, 0.7156, 0.9608], ["Ca", 0.4819, 0.6336, 0.7929], ["Ca", 0.6607, 0.8362, 0.7626], ["Ca", 0.2701, 0.7887, 0.6076], ["Nb", 0.2782, 0.5528, 0.5461], ["O", 0.0448, 0.1744, 0.9715], ["O", 0.3925, 0.1717, 0.9129], ["O", 0.316, 0.3966, 0.5358], ["Ca", 0.4191, 0.2016, 0.7976], ["Ca", 0.0267, 0.972, 0.6222], ["O", 0.8832, 0.8435, 0.7519], ["O", 0.0492, 0.7703, 0.5998], ["O", 0.6321, 0.9707, 0.5837], ["O", 0.5916, 0.1645, 0.9734], ["O", 0.7205, 0.3366, 0.58], ["Ca", 0.2253, 0.0274, 0.4598], ["Ca", 0.2836, 0.0372, 0.5599], ["Ca", 0.0908, 0.551, 0.4699], ["Nb", 0.7031, 0.4946, 0.5958], ["Nb", 0.7516, 0.765, 0.9478], ["O", 0.3101, 0.3788, 0.7707], ["O", 0.8681, 0.5736, 0.616], ["O", 0.9182, 0.1344, 0.7363], ["Nb", 0.9509, 0.7015, 0.6356], ["O", 0.3959, 0.8586, 0.9752], ["O", 0.2239, 0.23, 0.4484], ["O", 0.8642, 0.3732, 0.9036], ["Ca", 0.7492, 0.3174, 0.6755], ["Ca", 0.9036, 0.5744, 0.9013], ["O", 0.663, 0.4768, 0.6467], ["Ca", 0.9925, 0.2328, 0.4438], ["Ca", 0.7167, 0.3652, 0.8612], ["Ca", 0.4951, 0.3231, 0.5618], ["O", 0.253, 0.8315, 0.7116], ["O", 0.0437, 0.6577, 0.6759], ["O", 0.6418, 0.5935, 0.4163], ["O", 0.0288, 0.0266, 0.4382], ["Ca", 1.0, 0.8099, 0.4551], ["O", 0.9174, 0.6364, 0.4786], ["Ca", 0.4741, 0.6098, 0.9117], ["Ca", 0.389, 0.3286, 0.478], ["O", 0.8884, 0.3379, 0.9775], ["Ca", 0.7655, 0.9707, 0.8816], ["O", 0.6933, 0.8575, 0.8268], ["O", 0.3691, 0.0271, 0.8304], ["O", 0.3401, 0.3445, 0.8519], ["O", 0.9443, 0.3476, 0.6895], ["O", 0.7938, 0.5461, 0.8517], ["O", 0.5794, 0.8535, 0.5087], ["Nb", 0.1778, 0.7064, 0.92], ["Ca", 0.4351, 0.5394, 0.6412], ["Nb", 0.5203, 0.9611, 0.8286], ["O", 0.4595, 0.8212, 0.807], ["O", 0.5622, 0.9687, 0.8789], ["O", 0.095, 0.446, 0.8205], ["O", 0.6174, 0.0684, 0.4236], ["O", 0.0998, 0.2997, 0.9117], ["Ca", 0.7792, 0.1616, 0.7828], ["O", 0.7976, 0.5976, 0.9538], ["Ca", 0.548, 0.7096, 0.5535], ["O", 0.5529, 0.3301, 0.5064], ["O", 0.1574, 0.223, 0.6954], ["O", 0.4592, 0.125, 0.571], ["Ca", 0.7169, 0.9476, 0.4684], ["O", 0.1251, 0.5852, 0.5314], ["Ca", 0.8548, 0.9604, 0.6995], ["O", 0.1293, 0.6671, 0.9726], ["O", 0.4147, 0.8733, 0.5715], ["O", 0.8968, 0.8942, 0.5063], ["Ca", 0.1081, 0.4687, 0.6855], ["Ca", 0.2364, 0.0322, 0.6849], ["Ca", 0.9102, 0.6853, 0.5374], ["O", 0.8673, 0.146, 0.6561], ["O", 0.8989, 0.7327, 0.8269], ["O", 0.8981, 0.1126, 0.9128], ["O", 0.8997, 0.8089, 0.9729], ["O", 0.4055, 0.4159, 0.4213], ["O", 0.1012, 0.8484, 0.7928], ["O", 0.888, 0.0051, 0.823], ["Ca", 0.7261, 0.2604, 0.5043], ["Ca", 0.2359, 0.21, 0.9505], ["O", 0.1079, 0.5498, 0.7471], ["Nb", 0.7109, 0.6888, 0.8386], ["O", 0.6663, 0.9745, 0.7175], ["O", 0.4446, 0.9651, 0.6852], ["O", 0.5599, 0.2307, 0.8467], ["O", 0.3133, 0.7684, 0.8936], ["Ca", 0.1889, 0.4377, 0.8794], ["O", 0.2949, 0.5922, 0.5958], ["O", 0.9224, 0.052, 0.5745], ["O", 0.3643, 0.3356, 0.98], ["O", 0.9893, 0.4309, 0.4323], ["O", 0.5623, 0.6444, 0.8549], ["O", 0.2851, 0.6224, 0.8051], ["O", 0.1228, 0.6297, 0.414], ["O", 0.3866, 0.9127, 0.4234], ["O", 0.095, 0.6055, 0.8892], ["O", 0.3932, 0.0104, 0.5072], ["O", 0.7832, 0.2994, 0.4458], ["Ca", 0.3963, 0.9649, 0.9191], ["O", 0.1251, 0.0252, 0.5215], ["O", 0.0792, 0.8305, 0.9139], ["O", 0.0437, 0.015, 0.6825], ["O", 0.8709, 0.8344, 0.65], ["O", 0.2917, 0.5488, 0.9318], ["O", 0.7244, 0.933, 0.947], ["O", 0.2224, 0.0154, 0.9501], ["O", 0.5012, 0.7351, 0.7334], ["Ca", 0.326, 0.3127, 0.7119], ["Nb", 0.9635, 0.0357, 0.5244], ["Ca", 0.3906, 0.8219, 0.4834], ["O", 0.4277, 0.155, 0.7309], ["O", 0.2019, 0.8146, 0.4596], ["Ca", 0.8047, 0.5011, 0.4443], ["Ca", 0.0852, 0.7524, 0.7327], ["Nb", 0.9395, 0.8675, 0.8014], ["Nb", 0.5409, 0.9971, 0.5383], ["Nb", 0.9498, 0.2593, 0.9288], ["O", 0.7329, 0.6179, 0.5593], ["O", 0.3812, 0.6486, 0.5194], ["O", 0.5916, 0.149, 0.6575], ["O", 0.6649, 0.0769, 0.5145], ["Ca", 0.8988, 0.487, 0.8012], ["O", 0.803, 0.3306, 0.8078], ["Ca", 0.022, 0.9808, 0.9497], ["O", 0.4129, 0.7362, 0.6525], ["O", 0.9172, 0.1719, 0.501], ["Nb", 0.5739, 0.1089, 0.7082]]}, "definitions": "The barrier for holes is the channel's valence edge less the insulator's, and that for electrons is the insulator's conduction edge less the channel's. By our own rule, the glass's valence edge passes over one filled level for every 20 anions, which in oxides usually puts it 0.2 to 0.7 eV under the highest, and with nitrogen can put it further. Its conduction edge passes over up to as many empty levels that are spread over fewer than ten atoms.", "run_times": ["r²SCAN and HSE06 on the channel's crystal in our DFT code (8 atoms): 85 s on 16 vCPUs (Intel Xeon).", "melt, quench and vibrations of the glass with PET-MAD, 6 runs (98 atoms): 1,419 to 2,240 s each on 4 vCPUs (AMD EPYC).", "r²SCAN relaxation of the glass in our DFT code, 6 runs (98 atoms): 132 to 799 s each on 16 vCPUs (AMD EPYC, Intel Xeon).", "levels of the glass in our DFT code, once with HSE06 and twice with dielectric-dependent PBE0, 6 runs (98 atoms): 258 to 812 s each on 16 vCPUs (AMD EPYC, Intel Xeon).", "melt and quench of the insulator on the channel with PET-MAD, 10 runs (232 atoms): 438 to 1,785 s each on 16 vCPUs (AMD EPYC, Intel Xeon).", "r²SCAN relaxation of the stack in our DFT code, 10 runs (232 atoms): 177 to 424 s each on 16 vCPUs (AMD EPYC, Intel Xeon)."]}